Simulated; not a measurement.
{"formula": "TlVO(SO4)2", "space_group": "P2_12_12_1", "property": "point defect", "of": {"defect": "Cr on V's site"}, "method": {"name": "r²SCAN supercell at one k-point, searched from several starting structures in PBEsol, relaxed in VASP, given its energies by single points in our DFT code, corrected for its size, and set against HSE06's band edges", "program": "VASP 6.6.1 for the supercells' structures, with our DFT code for their energies, our DFT code for the band edges and the permittivity, our DFT code for the search for higher spins, and pydefect 0.10.1 for the correction", "known_error": "Twenty-nine levels of Ti to Cu, nearly all in tetrahedral semiconductors, were 0.2 eV from measured ones on average, but both in gaps of over 3.5 eV were 0.8 too high; formation energies were 0.5 eV off for Schottky and Frenkel pairs, nearly all in halides, and a like calculation of neutral oxygen vacancies was 0.8 eV off. All those tests but the oxygen vacancies' had VASP's energies for the supercells, and not our DFT code's. For those energies the cells weren't relaxed again in our DFT code, which would usually change the energies only slightly. A capture's relaxation and emission peak are more sensitive to that."}, "notes": ["Charges from +1 to −1 were calculated, in a supercell of 104 atoms whose images lie 9.9 Å apart. There, at one mean-value k-point, away from Γ, VASP relaxed 18 defect structures with PBEsol, and then, with r²SCAN, the best at each charge that the defect held. A relaxation stops, often at its first step in the second functional, once it is predicted to gain under 4 meV more in the first or 8 meV in the second, and that gain is counted. One that runs out of steps may have up to 50 meV left. The size correction (after Kumagai and Oba) uses a static permittivity of 7.6 to 19.0 by axis.", "O₂ is taken as no richer than at 1000 K and 1 bar, and all else is at 0 K.", "The remaining notes are on the crystal's structure and ground state.", "The gap in r²SCAN is typically 20 to 30% too narrow, by our tests."], "caution": "Some of these results are doubtful; see the notes after them.", "values": {"host_band_gap_eV": 2.72, "stable_charges": null, "transition_levels": [{"charges": "+1/0", "above_valence_band_eV": 0.47, "below_conduction_band_eV": 2.25}], "formation_energy_with_fermi_level_at_valence_band_top_eV": {"+1": 1.03, "0": 1.5}, "formation_energy_with_fermi_level_in_mid_gap_eV": 1.5, "growth_for_these_energies": {"favours_the_defect": "most", "chemical_potentials_from_elements_at_0_K_eV": {"Cr": -5.17, "V": -5.91}, "in_equilibrium_with": ["O₂ gas at 1000 K and 1 bar", "solid TlCr(SO₄)₂ from OQMD"]}, "unpaired_electrons": {"+1": null, "0": 1}, "capture_of_a_carrier": {"charge_before": 1, "captures": "electron", "zero_phonon_line_eV": 2.25, "relaxation_energy_eV": 0.79, "mean_phonon_energy_meV": 89, "huang_rhys_factor": null, "classical_barrier_to_nonradiative_capture_eV": 0.67, "emission_peak_if_radiative_eV": 1.46, "emission_width_at_300_K_eV": 0.65}}, "structure": {"cell": {"a": 4.945, "b": 8.846, "c": 16.95}, "sites": [["Tl", "4a", 0.2254, 0.0865, 0.4446], ["V", "4a", 0.2471, 0.1692, 0.1918], ["S", "4a", 0.2436, 0.3755, 0.9255], ["S", "4a", 0.2467, 0.7706, 0.1991], ["O", "4a", 0.0214, 0.1928, 0.2855], ["O", "4a", 0.026, 0.9156, 0.6116], ["O", "4a", 0.0463, 0.3327, 0.7383], ["O", "4a", 0.0533, 0.5866, 0.3601], ["O", "4a", 0.2079, 0.2327, 0.6151], ["O", "4a", 0.2138, 0.5176, 0.4889], ["O", "4a", 0.2437, 0.336, 0.163], ["O", "4a", 0.2409, 0.7821, 0.445], ["O", "4a", 0.2459, 0.0828, 0.7371]], "relaxed_in": "r²SCAN", "starting_structure": "a calculated one from the Materials Cloud three-dimensional crystals database, as copied in the data set Massive Atomic Diversity"}, "ground_state": {"method": "r²SCAN", "program": "our DFT code", "energy_above_hull_meV_per_atom": 0, "magnetic_order": "none"}, "notes_on_the_results": {"notes": ["Aligned by the mean electrostatic potential, HSE06's valence-band top lies 0.46 eV below r²SCAN's, and its conduction-band bottom 0.53 eV above r²SCAN's, whose gap is 1.73 eV with the supercell's settings. These values leave out spin–orbit coupling, which hardly changes the ground state's gap. Unless it is said below, a deep level stays put while those edges move, so its depth changes by that edge's shift.", "The formation energies and levels are from single points in our DFT code with r²SCAN, at the same k-point, on the structures that VASP relaxed: the perfect cell's and the defect's at charges of +1, 0 and −1. The elements' energies are our DFT code's too, as the chemical potentials are. The structures, the spins, the orbitals that decide which states count and the relaxation that follows a capture are VASP's. So are r²SCAN's own gap and band edges above, and the energy by which the perfect crystal traps a carrier, which therefore compares only roughly with the energies here.", "It isn't known whether the defect can turn negative.", "At a charge of +1, it has 4 O at 1.54 to 1.86 Å, where V had 4 O at 1.55 to 1.92 Å. At a charge of 0, with one unpaired electron and 74% of the atoms' spin on one Cr, it has 3 O at 1.54 to 1.89 Å, where V had 3 O at 1.55 to 1.90 Å.", "Where a closed shell's last filled and first empty orbitals lay close in energy and were at least partly localised, our DFT code relaxed it in r²SCAN both without spin and as a triplet. For the charge of +1, where they lay 0.38 eV apart, the triplet lies 0.48 eV higher than the closed shell once the spread carriers have moved with the band edges (0.02 eV higher before). So the spin at +1 is unsure in r²SCAN. For the charge of −1, where they lay 0.03 eV apart, the triplet puts an electron into the conduction band, and so isn't counted as a state of the defect; its total energy is 0.54 eV lower than the closed shell's. With the true, wider gap the defect might hold such a triplet, so the spin at −1 is unsure in r²SCAN. No state with opposed spins and no net moment was sought.", "For the charge of −1 the higher spin is passed over only for how its spread carriers are counted. With the true, wider gap the defect might hold them otherwise than in r²SCAN, and that spin might then be the lower. So the energy at a charge of −1 turns on that, and isn't settled. That leaves the list of stable charges unsettled.", "At a charge of +1 the defect can capture an electron from the conduction-band bottom, which frees 2.25 eV. The atoms then move, by 5.8 amu^½ Å in mass-weighted distance, and give 0.79 eV to phonons, so the emission peaks at 1.46 eV. Of that relaxation, 0.31 eV is the correction for the cell's size, mostly for the ions' polarisation beyond it. The motion and its forces are only those within the cell. By the forces that set off that motion, the phonons' mean energy is 89 meV, and so the Huang–Rhys factor is 8.9. That makes the band 0.63 eV wide at half its height in the cold, and 0.65 eV at 300 K. The two states' parabolas cross 0.67 eV up, which is the classical barrier to capture without light. Any error in HSE06's gap passes into these energies. Stiff modes rule the phonons' mean energy, and far softer ones the atoms' motion, so that Huang–Rhys factor can't be trusted. This isn't the light of a transition within Cr's own d or f shells, which wasn't calculated. The electron is taken from its band's edge, though by this method it first traps itself in this crystal, by 0.66 eV, which would lower the zero-phonon line by as much. In our tests in GaN, this method's emission peaks were 0.15 to 0.9 eV too low.", "At a charge of −1 at least one starting structure didn't settle, or rearranged the whole cell, and is left out. Where Cr has a partly filled d or f shell, its levels are less sure, since r²SCAN misplaces such a shell. At a charge of −1 a state with two unpaired electrons lay lowest in PBEsol, but had some of its charge in a band. So the one that was kept, with no unpaired electrons, may be an excited state, and that charge more stable than it seems.", "These numbers aren't settled, and are only for information. The charges that came out stable are +1 and 0. With the Fermi level at the valence-band top, the formation energy came out at 4.31 eV at a charge of −1.", "By this method, the last hole at a charge of +1 is bound hardly more deeply, if at all, than one that traps itself in the perfect crystal, which gains at least 0.71 eV with its self-interaction avoided. So it may belong or pass to the host, and that charge may not be stable. Only the nearest neighbours are listed, so longer bonds may be left out. In such a compound of Tl and V, HSE06's gap may be too wide as well as too narrow, and the levels' depths err with it. The edges' error also passes into the formation energies of charged states, and of those with a shallow or localised carrier."]}, "run_times": {"this_property": ["Our DFT code, r²SCAN single point (52 atoms, 12 k-points): 31 s on 4 vCPUs (AMD EPYC).", "Our DFT code, r²SCAN single point (52 atoms, 60 k-points): 28 s on 16 vCPUs (AMD EPYC).", "Our DFT code, HSE06 single point with band energies (52 atoms, 18 k-points, bands at 2 k-points): 5.9 min on 32 vCPUs (AMD EPYC).", "Our DFT code, r²SCAN single point with band energies (52 atoms, 30 k-points, bands at 4 k-points): 21 s on 16 vCPUs (AMD EPYC).", "Our DFT code, r²SCAN DFPT Γ-point phonons, permittivity and Born charges with their ground state (52 atoms, 24 k-points, further k-points of its own for the field's response): 8.4 min on 16 vCPUs (AMD EPYC).", "Our DFT code, r²SCAN DFPT Γ-point phonons with their ground state (52 atoms, 80 k-points): 15 min on 16 vCPUs (AMD EPYC).", "pydefect, finite-size charge corrections, 18 runs: 2 to 4 s each on 4 vCPUs, summing to 49 s.", "Our DFT code, r²SCAN relaxation of a supercell's atoms, to compare its spins, 4 runs (104 atoms, 1 k-point): from 5.2 min (4 steps) to 25 min (spin-polarised, 4 steps) on 4 vCPUs (Intel Xeon), summing to 57 min.", "Our DFT code, r²SCAN single point, 4 runs (104 atoms, 1 k-point): from 28 s to 4.4 min (spin-polarised) on 4 vCPUs (Intel Xeon), summing to 9.3 min.", "Its runs, timed or not, include those on the perfect crystal, and any on an element, but not those behind its hull of competing phases."]}}